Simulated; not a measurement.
{"material": "amorphous Si₆₈C₂₂O₁₀ at 2.239 g/cm³", "family": "covalent amorphous films", "design": {"base": "Si", "second": "O", "second_percent": 10, "third": "C", "third_percent": 22, "fourth": null, "fourth_percent": 0, "packing": 91}, "nominal_atomic_percent": {"C": 22.0, "O": 10.0, "Si": 68.0}, "method": "One cell of this glass, which learned potentials quenched from the melt and DFT then relaxed. One cell's values scatter about the glass's. Springs hindered gas molecules from forming while it was hot, and where there is Si they also hinder any O from bonding to C or H. The density is an input. So fast a quench leaves far more dangling bonds than a real film has, and the composition may really crystallise or unmix. VASP then calculated the cells in r²SCAN+rVV10 at one k-point, without spin. A learned potential proposes how the ions follow a strain or a field, and directions in which it slides are pinned. That can leave one cell's modulus a fifth too high. The moduli are Voigt's averages, an upper bound. Neighbours are counted within 0.4 Å of the sum of their covalent radii but not across four-membered rings, and their means are over the atoms other than hydrogen. The mean bond length averages each kind of bond's median, and leaves out bonds to hydrogen. The formation energy is from the elements' crystals and molecules, with no correction. The electrons' responses are plain r²SCAN's. The spectrum is of independent electrons on a finer mesh, with the empty bands raised by HSE06's shift. The index is at 633 nm, from ε∞ in a finite field, with that spectrum's dispersion.", "check_against_measurements": {"summary": "Against measurements on deposited films, at their measured densities, this method's mean error, and its root-mean-square error in a change, were: Young's modulus 15% high and 31% (9 cases, and 4 with no value); index 31% high and 76% (10 cases, and 7 with no value); dielectric constant κ 4% low and 23% (13 cases, and 1 with no value). Over amorphous materials of all sorts, they were 1% high and 2% for 50 bond lengths, and 1% high and 13% for 53 coordination numbers. The index did no better than predicting no change. No formation energy or thermal conductivity was compared.", "properties": {"Young's modulus": {"bar": "missed, with an error in a change of 31%, against a bar of 22% and 143% for predicting no change", "least_change_taken_as_resolved": "37%"}, "dielectric constant κ": {"bar": "missed, with an error in a change of 23%, against a bar of 15% and 40% for predicting no change", "least_change_taken_as_resolved": "27%"}, "mean bond length": {"bar": "missed, with an error in a change of 2.7% among films, against a bar of 2% and 22% for predicting no change", "least_change_taken_as_resolved": "4%"}, "mean coordination number": {"bar": "missed, with an error in a change of 13% (15% among films), against a bar of 10% and 69% for predicting no change", "least_change_taken_as_resolved": "17%"}}, "failed": {"refractive index": "an error in a change of 76%, against a bar of 3.5% and 18% for predicting no change"}}, "atoms_in_the_cell": {"C": 22, "O": 10, "Si": 68}, "density_g_per_cm3": 2.239, "youngs_modulus_gpa": 123.625, "mean_coordination": 3.58, "mean_bond_length_angstrom": 2.109, "formation_energy_ev_per_atom": -0.129, "pressure_gpa": -8.532, "bulk_modulus_gpa": 56.255, "shear_modulus_gpa": 54.521, "failures": [], "structure_from_the_learned_potential": {"cubic_cell_side_angstrom": 12.007, "positions_angstrom": {"C": [[10.845, 1.11, 9.991], [9.907, 0.925, 2.06], [7.939, 11.668, 8.927], [0.143, 0.034, 0.543], [7.71, 2.06, 6.748], [11.223, 8.496, 11.102], [2.509, 0.143, 2.53], [10.359, 9.591, 1.753], [9.336, 11.037, 11.431], [2.819, 4.881, 9.505], [5.735, 11.562, 6.495], [11.822, 11.401, 3.791], [11.812, 3.964, 9.04], [8.318, 1.988, 11.541], [8.109, 8.647, 9.792], [7.154, 11.92, 1.639], [1.255, 9.628, 1.034], [10.673, 10.19, 8.608], [1.586, 5.033, 1.621], [4.693, 5.475, 0.799], [5.563, 3.427, 10.556], [8.177, 9.341, 6.734]], "O": [[1.82, 2.32, 8.008], [3.345, 3.076, 0.327], [10.241, 1.702, 4.847], [7.98, 0.642, 4.338], [5.622, 1.357, 8.663], [9.478, 11.866, 6.502], [5.895, 0.789, 11.296], [0.302, 2.165, 3.311], [5.908, 2.65, 1.173], [3.572, 1.104, 10.355]], "Si": [[2.583, 4.561, 3.253], [7.626, 3.454, 10.404], [1.917, 9.576, 6.459], [11.868, 8.775, 7.842], [2.234, 7.726, 4.874], [9.043, 5.325, 11.116], [8.55, 0.008, 2.902], [1.753, 3.206, 0.815], [7.879, 7.883, 3.326], [6.814, 1.399, 0.516], [9.927, 9.518, 10.297], [0.941, 11.238, 2.118], [10.886, 2.44, 8.585], [8.605, 3.245, 8.039], [11.858, 11.625, 9.274], [0.07, 7.425, 9.865], [9.796, 4.808, 1.355], [6.362, 9.783, 6.117], [2.909, 0.48, 4.361], [5.229, 0.614, 4.945], [6.209, 2.837, 5.747], [9.222, 8.745, 5.154], [3.804, 11.338, 1.428], [11.75, 1.715, 11.698], [1.026, 11.593, 5.415], [6.798, 6.11, 6.561], [3.868, 8.184, 10.91], [1.919, 2.106, 2.9], [9.398, 5.838, 7.549], [8.051, 7.868, 7.988], [4.703, 5.64, 2.756], [9.109, 10.755, 7.676], [0.223, 6.516, 4.369], [3.374, 11.585, 11.06], [5.495, 6.537, 11.332], [9.769, 2.39, 0.812], [4.373, 10.226, 7.301], [11.082, 1.108, 3.531], [8.132, 5.592, 2.899], [10.44, 11.366, 0.882], [2.253, 6.459, 10.341], [6.756, 0.62, 7.743], [5.094, 1.675, 10.157], [11.94, 6.09, 1.959], [4.887, 3.661, 0.292], [11.694, 8.524, 0.887], [1.554, 3.809, 8.724], [4.71, 4.814, 9.56], [10.21, 10.278, 3.549], [7.006, 10.245, 10.003], [7.894, 7.4, 11.284], [9.064, 0.555, 10.399], [5.335, 4.546, 7.262], [5.918, 9.172, 3.835], [1.067, 10.868, 11.405], [2.819, 6.066, 0.634], [6.544, 4.871, 4.408], [1.976, 5.338, 5.442], [3.013, 8.896, 1.121], [10.824, 5.433, 9.463], [8.907, 1.117, 5.618], [7.664, 10.594, 0.286], [8.639, 8.754, 1.293], [10.773, 7.283, 6.111], [5.713, 11.374, 2.778], [4.624, 10.072, 9.672], [3.95, 7.915, 3.214], [0.642, 1.136, 7.509]]}}, "structure_relaxed_by_dft": {"cubic_cell_side_angstrom": 12.007, "positions_angstrom": {"C": [[10.864, 1.114, 10.006], [9.891, 0.916, 2.047], [7.954, 11.676, 8.925], [0.153, 0.028, 0.532], [7.713, 2.068, 6.758], [11.237, 8.502, 11.108], [2.523, 0.107, 2.545], [10.347, 9.58, 1.75], [9.335, 11.029, 11.43], [2.841, 4.885, 9.513], [5.735, 11.562, 6.499], [11.812, 11.396, 3.778], [11.837, 3.951, 9.107], [8.32, 1.983, 11.539], [8.119, 8.633, 9.782], [7.15, 11.911, 1.639], [1.254, 9.618, 1.035], [10.679, 10.18, 8.596], [1.613, 5.07, 1.617], [4.714, 5.506, 0.753], [5.583, 3.427, 10.55], [8.183, 9.337, 6.738]], "O": [[1.807, 2.293, 8.029], [3.378, 3.088, 0.35], [10.22, 1.706, 4.821], [7.962, 0.627, 4.34], [5.61, 1.346, 8.672], [9.477, 11.86, 6.477], [5.896, 0.788, 11.306], [0.293, 2.151, 3.273], [5.934, 2.674, 1.179], [3.565, 1.105, 10.369]], "Si": [[2.609, 4.6, 3.259], [7.635, 3.452, 10.401], [1.908, 9.573, 6.433], [11.877, 8.759, 7.827], [2.207, 7.73, 4.855], [9.039, 5.329, 11.144], [8.549, 12.0, 2.907], [1.803, 3.236, 0.839], [7.882, 7.897, 3.334], [6.824, 1.405, 0.523], [9.934, 9.511, 10.29], [0.934, 11.24, 2.112], [10.872, 2.45, 8.608], [8.614, 3.266, 8.041], [11.857, 11.61, 9.273], [0.086, 7.425, 9.869], [9.796, 4.794, 1.377], [6.357, 9.771, 6.139], [2.919, 0.473, 4.36], [5.247, 0.611, 4.941], [6.187, 2.861, 5.777], [9.23, 8.738, 5.172], [3.81, 11.307, 1.416], [11.735, 1.71, 11.714], [0.988, 11.61, 5.398], [6.583, 6.207, 6.48], [3.87, 8.199, 10.853], [1.92, 2.07, 2.906], [9.425, 5.806, 7.644], [8.092, 7.844, 7.981], [4.746, 5.649, 2.72], [9.119, 10.765, 7.672], [0.22, 6.496, 4.386], [3.378, 11.58, 11.047], [5.515, 6.574, 11.293], [9.752, 2.386, 0.82], [4.375, 10.226, 7.303], [11.064, 1.109, 3.508], [8.133, 5.584, 2.947], [10.444, 11.354, 0.872], [2.271, 6.491, 10.302], [6.757, 0.623, 7.752], [5.097, 1.678, 10.169], [11.941, 6.099, 1.964], [4.921, 3.679, 0.282], [11.693, 8.524, 0.895], [1.569, 3.776, 8.791], [4.738, 4.807, 9.535], [10.191, 10.261, 3.547], [7.02, 10.253, 9.996], [7.889, 7.402, 11.285], [9.068, 0.553, 10.398], [5.237, 4.572, 7.205], [5.908, 9.153, 3.847], [1.067, 10.842, 11.387], [2.833, 6.114, 0.592], [6.511, 4.879, 4.434], [1.991, 5.33, 5.465], [3.007, 8.864, 1.082], [10.851, 5.437, 9.522], [8.894, 1.124, 5.614], [7.65, 10.595, 0.279], [8.613, 8.756, 1.287], [10.758, 7.244, 6.137], [5.711, 11.358, 2.779], [4.662, 10.084, 9.667], [3.916, 7.906, 3.2], [0.612, 1.148, 7.51]]}}, "run_times": ["melt and quenches on learned NEPs in LAMMPS, and an anneal on PET-MAD-S 1.6, 6 runs (100 atoms): 2,243 to 3,290 s each on 4 vCPUs (Intel Xeon).", "r²SCAN+rVV10 relaxation in VASP, 6 runs (100 atoms): 454 to 1,518 s each on 16 vCPUs (AMD EPYC).", "r²SCAN response to a field in VASP, 4 runs (100 atoms): 1,101 to 3,532 s each on 16 vCPUs (AMD EPYC, Intel Xeon).", "r²SCAN response to a field in VASP (again, by damped steps, as the Born charges had missed their sum rule), 4 runs (100 atoms): 3,735 to 11,343 s each on 16 vCPUs (AMD EPYC, Intel Xeon).", "r²SCAN+rVV10 force constants in VASP, 4 runs (100 atoms): 597 to 1,156 s each on 16 vCPUs (AMD EPYC, Intel Xeon).", "r²SCAN+rVV10 elastic constants in VASP, 6 runs (100 atoms): 930 to 1,583 s each on 16 vCPUs (AMD EPYC, Intel Xeon).", "HSE06 levels in VASP, 4 runs (100 atoms): 92 to 184 s each on 16 vCPUs (AMD EPYC, Intel Xeon).", "r²SCAN optical spectrum in VASP, 4 runs (100 atoms): 364 to 414 s each on 16 vCPUs (Intel Xeon)."]}